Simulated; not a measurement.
{"material": "amorphous Hf₀.₆La₀.₄O₁.₅₄N₀.₁₇ on GaAs", "family": "amorphous insulators on silicon, germanium and other cubic channels", "design": {"channel": "GaAs", "host": "Hf", "guest": "La", "share": 0.4, "nitrogen": 0.1}, "what": "one periodic stack of amorphous Hf₀.₆La₀.₄O₁.₅₄N₀.₁₇ and GaAs(001), with two interfaces", "formula": "Ga48Hf27La18As40N8O81", "method": "A stack is periodic, with two abrupt interfaces on GaAs(001), and has no native oxide, interlayer, hydrogen or fixed charge. Both of the channel's faces end in Ga. The insulator has just enough extra anions to take the electrons of the faces' cut bonds. The insulator was melted and quenched between the faces by the learned potential PET-MAD, with every mass set to 25 u, under restraints that keep the channel whole, its back bonds free of anions, the anions apart and the film unpolarised. Then r²SCAN relaxed it for up to about eight steps at one k-point, with the channel's inner planes held, and lined up the two sides by the potentials at their atoms. The insulator's edges are medians over 6 cells of the glass alone, which PET-MAD quenched and r²SCAN relaxed. They are from PBE0 with 1/ε∞ of exact exchange, in one snapshot of PET-MAD's zero-point and 300 K vibrations. The channel's edges are HSE06's at r²SCAN's lattice, with the valence edge raised as spin–orbit coupling raises r²SCAN's. The code is our DFT code, but for the channel's lattice and spin–orbit shift and the glass's ε∞, which are VASP's.", "check_against_measurements": {"summary": "This method failed its check, against internal photoemission from one group on 12 channels and photoemission from seven groups on silicon. Between channels, a change in the insulator's conduction edge over the channel's valence edge was 0.68 eV off (root mean square), where 0.5 was allowed and predicting no change gives 0.70. A change of insulator was 0.69 eV off for electrons, against 0.64, and 0.87 for holes, against 0.92. Without silica, both were about twice as far off as predicting no change. Against internal photoemission, the conduction edges of insulators other than silica lay 0.5 eV too low on silicon, on average, and 0.5 eV too high on germanium. Barriers for holes were 0.7 eV too high on average, and Al₂O₃'s and HfO₂'s on silicon 0.9 to 2.3 eV too high. Nine of the alloy channels weren't compared, SiGe among them. The channel's gap, which the barrier for electrons subtracts, is unchecked, as are the density, the permittivity and the bonds.", "properties": {}}, "caveats": ["The potential feels no long-range field, and it sets where the ions near the interface end up, and so the interface's dipole. Melting eight pairs again in r²SCAN moved their mean barriers by up to 0.7 eV, and the standard errors leave that out.", "A stack has a gap if r²SCAN gives it over 0.3 eV at its one k-point. The others are averaged in, and the mean is unsound if they are the majority.", "By our own rule, a cell is partly crystallised if its cations' strongest Bragg peak is over half a perfect crystal's. Glassy ones have 0.15 to 0.4 of it, and some lie between.", "The hybrid's gaps of these glasses can miss those of real films by about 2 eV either way. Silica's is 9.9 eV against a measured 8.9 (Afanas'ev and Stesmans, 2000)."], "this_stack": {"electron_barrier_ev": 1.944, "hole_barrier_ev": 1.666, "r2scan_gap_at_one_k_point_ev": 0.228}, "mean_of_all_stacks": {"electron_barrier_ev": 1.958, "hole_barrier_ev": 1.652, "percent_with_a_gap": 90.0}, "partly_crystallised": false, "strongest_bragg_peak_of_the_cations": 0.224, "mean_atom_of_the_channel_faces": {"bonds_to_insulator_anions": 1.938, "bonds_to_insulator_cations": 0.062, "bonds_along_the_face": 0.125, "share_with_under_four_bonds": 0.0}, "largest_force_left_ev_angstrom": 0.227, "quench_ps": 13.8, "structure_from_learned_potential": {"lattice_angstrom": [[11.336, 0.0, 0.0], [0.0, 11.336, 0.0], [0.0, 0.0, 31.653]], "sites_fractional": [["Ga", 0.0219, 0.0275, 0.444], ["Ga", 0.2295, 0.2522, 0.4511], ["Ga", 0.9466, 0.4602, 0.4509], ["Ga", 0.2727, 0.754, 0.4556], ["Ga", 0.4986, 0.9846, 0.4417], ["Ga", 0.7977, 0.2859, 0.4539], ["Ga", 0.5228, 0.4944, 0.4473], ["Ga", 0.725, 0.7124, 0.4466], ["As", 0.1173, 0.3832, 0.4053], ["As", 0.377, 0.1351, 0.4065], ["As", 0.1297, 0.8677, 0.4079], ["As", 0.3766, 0.6161, 0.4064], ["As", 0.6407, 0.3687, 0.4027], ["As", 0.8763, 0.1328, 0.4025], ["As", 0.6346, 0.8686, 0.4011], ["As", 0.8695, 0.6151, 0.4018], ["Ga", 0.0033, 0.2528, 0.3585], ["Ga", 0.2508, 0.9996, 0.3615], ["Ga", 0.0001, 0.7499, 0.3608], ["Ga", 0.2488, 0.5002, 0.3601], ["Ga", 0.5032, 0.2523, 0.3597], ["Ga", 0.7553, 0.0032, 0.3583], ["Ga", 0.497, 0.7457, 0.3595], ["Ga", 0.7476, 0.4983, 0.3563], ["As", 0.125, 0.125, 0.3134], ["As", 0.375, 0.375, 0.3134], ["As", 0.125, 0.625, 0.3134], ["As", 0.375, 0.875, 0.3134], ["As", 0.625, 0.125, 0.3134], ["As", 0.875, 0.375, 0.3134], ["As", 0.625, 0.625, 0.3134], ["As", 0.875, 0.875, 0.3134], ["Ga", 0.0, 0.0, 0.2686], ["Ga", 0.25, 0.25, 0.2686], ["Ga", 0.0, 0.5, 0.2686], ["Ga", 0.25, 0.75, 0.2686], ["Ga", 0.5, 0.0, 0.2686], ["Ga", 0.75, 0.25, 0.2686], ["Ga", 0.5, 0.5, 0.2686], ["Ga", 0.75, 0.75, 0.2686], ["As", 0.125, 0.375, 0.2238], ["As", 0.375, 0.125, 0.2238], ["As", 0.125, 0.875, 0.2238], ["As", 0.375, 0.625, 0.2238], ["As", 0.625, 0.375, 0.2238], ["As", 0.875, 0.125, 0.2238], ["As", 0.625, 0.875, 0.2238], ["As", 0.875, 0.625, 0.2238], ["Ga", 0.0, 0.25, 0.1791], ["Ga", 0.25, 0.0, 0.1791], ["Ga", 0.0, 0.75, 0.1791], ["Ga", 0.25, 0.5, 0.1791], ["Ga", 0.5, 0.25, 0.1791], ["Ga", 0.75, 0.0, 0.1791], ["Ga", 0.5, 0.75, 0.1791], ["Ga", 0.75, 0.5, 0.1791], ["As", 0.125, 0.125, 0.1343], ["As", 0.375, 0.375, 0.1343], ["As", 0.125, 0.625, 0.1343], ["As", 0.375, 0.875, 0.1343], ["As", 0.625, 0.125, 0.1343], ["As", 0.875, 0.375, 0.1343], ["As", 0.625, 0.625, 0.1343], ["As", 0.875, 0.875, 0.1343], ["Ga", 0.9968, 0.0064, 0.0874], ["Ga", 0.2441, 0.2544, 0.0886], ["Ga", 0.9908, 0.5122, 0.0899], ["Ga", 0.2477, 0.7494, 0.0899], ["Ga", 0.5044, 0.9989, 0.0905], ["Ga", 0.747, 0.2546, 0.0837], ["Ga", 0.507, 0.4954, 0.0878], ["Ga", 0.7513, 0.7463, 0.089], ["As", 0.1169, 0.3948, 0.0436], ["As", 0.3811, 0.1273, 0.0482], ["As", 0.1215, 0.8753, 0.0442], ["As", 0.3806, 0.6265, 0.047], ["As", 0.6232, 0.3815, 0.0325], ["As", 0.8776, 0.135, 0.0344], ["As", 0.6265, 0.8743, 0.0431], ["As", 0.8564, 0.614, 0.0427], ["Ga", 0.982, 0.3066, 0.9916], ["Ga", 0.2786, 0.9828, 0.0066], ["Ga", 0.9751, 0.7563, 0.0057], ["Ga", 0.264, 0.5054, 0.0003], ["Ga", 0.4696, 0.259, 0.9943], ["Ga", 0.7516, 0.9866, 0.9948], ["Ga", 0.4867, 0.7618, 1.0], ["Ga", 0.7394, 0.4842, 0.9704], ["N", 0.7947, 0.8632, 0.6386], ["O", 0.7791, 0.7611, 0.499], ["O", 0.3547, 0.8561, 0.9802], ["O", 0.0043, 0.6932, 0.9525], ["Hf", 0.0383, 0.125, 0.7107], ["Hf", 0.2491, 0.9491, 0.7652], ["Hf", 0.0713, 0.7882, 0.8544], ["N", 0.0964, 0.9571, 0.7328], ["La", 0.5782, 0.7525, 0.7446], ["La", 0.6296, 0.475, 0.6514], ["Hf", 0.874, 0.1961, 0.6256], ["O", 0.7735, 0.3492, 0.6239], ["Hf", 0.5296, 0.7951, 0.6262], ["Hf", 0.9587, 0.913, 0.6139], ["Hf", 0.8474, 0.7355, 0.6777], ["N", 0.7918, 0.8229, 0.7288], ["O", 0.3009, 0.9648, 0.6712], ["La", 0.953, 0.4675, 0.6245], ["N", 0.4494, 0.2022, 0.939], ["O", 0.2156, 0.1432, 0.6], ["Hf", 0.4661, 0.0431, 0.6836], ["O", 0.7329, 0.1111, 0.6472], ["O", 0.0015, 0.2867, 0.5894], ["Hf", 0.3308, 0.6036, 0.7085], ["Hf", 0.1054, 0.4034, 0.7325], ["La", 0.0652, 0.2077, 0.8335], ["O", 0.1396, 0.6282, 0.859], ["O", 0.3973, 0.868, 0.4593], ["O", 0.8738, 0.8807, 0.9746], ["O", 0.4248, 0.2117, 0.6741], ["La", 0.7857, 0.9647, 0.5253], ["O", 0.3371, 0.3737, 0.9747], ["O", 0.0147, 0.2452, 0.7613], ["Hf", 0.3002, 0.9907, 0.6047], ["O", 0.666, 0.0394, 0.9504], ["O", 0.95, 0.0132, 0.4951], ["La", 0.0539, 0.5078, 0.9131], ["O", 0.6617, 0.6219, 0.802], ["O", 0.9608, 0.0296, 0.8182], ["O", 0.1881, 0.2342, 0.7063], ["La", 0.2142, 0.6746, 0.5817], ["Hf", 0.5368, 0.072, 0.9083], ["O", 0.7551, 0.9517, 0.8048], ["O", 0.3549, 0.4262, 0.6979], ["La", 0.8753, 0.567, 0.8099], ["Hf", 0.3208, 0.7497, 0.9269], ["O", 0.1102, 0.4411, 0.6719], ["Hf", 0.2894, 0.9961, 0.8621], ["O", 0.549, 0.0076, 0.4971], ["O", 0.086, 0.2798, 0.9469], ["O", 0.9034, 0.0622, 0.5791], ["O", 0.4889, 0.2793, 0.775], ["O", 0.2494, 0.3059, 0.5055], ["Hf", 0.5812, 0.4607, 0.7874], ["O", 0.2552, 0.3385, 0.7822], ["O", 0.6114, 0.0732, 0.7228], ["O", 0.0157, 0.6203, 0.5828], ["O", 0.1973, 0.8618, 0.9016], ["O", 0.6475, 0.4325, 0.7257], ["La", 0.2919, 0.5601, 0.8166], ["La", 0.2578, 0.3204, 0.6334], ["Hf", 0.7406, 0.9843, 0.689], ["O", 0.9375, 0.2652, 0.6815], ["La", 0.0363, 0.0343, 0.9407], ["O", 0.476, 0.0038, 0.6199], ["O", 0.4729, 0.5603, 0.5453], ["O", 0.29, 0.7927, 0.7322], ["O", 0.3769, 0.0694, 0.7424], ["O", 0.4376, 0.9163, 0.8957], ["O", 0.614, 0.6504, 0.6085], ["O", 0.7359, 0.3829, 0.8076], ["O", 0.5732, 0.8142, 0.553], ["Hf", 0.6228, 0.6447, 0.5423], ["O", 0.9458, 0.4667, 0.7495], ["O", 0.9924, 0.058, 0.6535], ["Hf", 0.359, 0.2657, 0.7311], ["O", 0.3754, 0.8091, 0.5945], ["O", 0.5744, 0.8863, 0.6816], ["N", 0.4743, 0.4341, 0.8406], ["O", 0.2205, 0.8611, 0.8212], ["O", 0.4347, 0.3091, 0.5734], ["Hf", 0.2605, 0.2387, 0.9311], ["O", 0.1773, 0.1084, 0.8896], ["La", 0.8093, 0.3052, 0.7384], ["O", 0.2421, 0.4681, 0.5817], ["La", 0.7765, 0.3103, 0.8838], ["O", 0.48, 0.6732, 0.6765], ["O", 0.8655, 0.0654, 0.7296], ["O", 0.3206, 0.0009, 0.5414], ["La", 0.4543, 0.475, 0.9153], ["N", 0.4283, 0.122, 0.8532], ["O", 0.9485, 0.4066, 0.8581], ["Hf", 0.9125, 0.6638, 0.5342], ["O", 0.8008, 0.5705, 0.665], ["O", 0.1288, 0.1333, 0.4663], ["O", 0.2346, 0.6788, 0.6616], ["O", 0.9194, 0.6641, 0.8745], ["O", 0.9591, 0.8948, 0.8901], ["O", 0.508, 0.867, 0.7995], ["Hf", 0.1762, 0.8369, 0.6812], ["O", 0.9777, 0.7755, 0.8002], ["Hf", 0.3711, 0.2863, 0.8325], ["La", 0.5689, 0.0685, 0.7957], ["O", 0.9886, 0.5691, 0.4905], ["O", 0.2156, 0.0816, 0.9673], ["O", 0.4891, 0.6933, 0.9467], ["O", 0.2263, 0.0849, 0.8084], ["La", 0.538, 0.2025, 0.5199], ["O", 0.446, 0.5868, 0.762], ["O", 0.7313, 0.8564, 0.8881], ["O", 0.1486, 0.886, 0.6136], ["O", 0.1944, 0.5529, 0.7491], ["O", 0.3866, 0.6661, 0.8747], ["Hf", 0.9078, 0.9188, 0.7696], ["O", 0.8816, 0.4013, 0.9577], ["O", 0.7795, 0.5681, 0.5536], ["O", 0.2487, 0.5952, 0.9492], ["O", 0.6126, 0.614, 0.4737], ["N", 0.2613, 0.35, 0.8797], ["O", 0.649, 0.4179, 0.9256], ["Hf", 0.3609, 0.4235, 0.5372], ["O", 0.7488, 0.6329, 0.9466], ["O", 0.7257, 0.2095, 0.4983], ["O", 0.6751, 0.1133, 0.8654], ["O", 0.0089, 0.7855, 0.6657], ["O", 0.4756, 0.3802, 0.4858], ["O", 0.9093, 0.1413, 0.8906], ["Hf", 0.8237, 0.9998, 0.8615], ["La", 0.5663, 0.7649, 0.8603], ["Hf", 0.8494, 0.7553, 0.9234], ["O", 0.9306, 0.8339, 0.5578], ["La", 0.0858, 0.1547, 0.541], ["Hf", 0.4103, 0.8611, 0.5247], ["N", 0.279, 0.7352, 0.5137]]}, "structure_after_r2scan": {"lattice_angstrom": [[11.336, 0.0, 0.0], [0.0, 11.336, 0.0], [0.0, 0.0, 31.653]], "sites_fractional": [["Ga", 0.0193, 0.0283, 0.4458], ["Ga", 0.229, 0.2485, 0.4525], ["Ga", 0.9502, 0.4579, 0.4522], ["Ga", 0.2714, 0.7555, 0.4572], ["Ga", 0.499, 0.9839, 0.446], ["Ga", 0.7972, 0.2809, 0.4622], ["Ga", 0.5245, 0.4776, 0.4534], ["Ga", 0.7278, 0.7062, 0.4461], ["As", 0.1172, 0.3798, 0.4058], ["As", 0.3753, 0.13, 0.4084], ["As", 0.1281, 0.8699, 0.4076], ["As", 0.3785, 0.6081, 0.4086], ["As", 0.6399, 0.3593, 0.4031], ["As", 0.8707, 0.134, 0.4028], ["As", 0.6351, 0.8681, 0.4034], ["As", 0.8735, 0.6122, 0.402], ["Ga", 0.0015, 0.2521, 0.3593], ["Ga", 0.2512, 0.9998, 0.3617], ["Ga", 1.0, 0.7485, 0.3607], ["Ga", 0.2476, 0.4992, 0.361], ["Ga", 0.4993, 0.2483, 0.3605], ["Ga", 0.7536, 0.001, 0.3591], ["Ga", 0.4963, 0.7438, 0.3616], ["Ga", 0.746, 0.4961, 0.3577], ["As", 0.125, 0.125, 0.3134], ["As", 0.375, 0.375, 0.3134], ["As", 0.125, 0.625, 0.3134], ["As", 0.375, 0.875, 0.3134], ["As", 0.625, 0.125, 0.3134], ["As", 0.875, 0.375, 0.3134], ["As", 0.625, 0.625, 0.3134], ["As", 0.875, 0.875, 0.3134], ["Ga", 0.0, 0.0, 0.2686], ["Ga", 0.25, 0.25, 0.2686], ["Ga", 0.0, 0.5, 0.2686], ["Ga", 0.25, 0.75, 0.2686], ["Ga", 0.5, 0.0, 0.2686], ["Ga", 0.75, 0.25, 0.2686], ["Ga", 0.5, 0.5, 0.2686], ["Ga", 0.75, 0.75, 0.2686], ["As", 0.125, 0.375, 0.2238], ["As", 0.375, 0.125, 0.2238], ["As", 0.125, 0.875, 0.2238], ["As", 0.375, 0.625, 0.2238], ["As", 0.625, 0.375, 0.2238], ["As", 0.875, 0.125, 0.2238], ["As", 0.625, 0.875, 0.2238], ["As", 0.875, 0.625, 0.2238], ["Ga", 0.0, 0.25, 0.1791], ["Ga", 0.25, 0.0, 0.1791], ["Ga", 0.0, 0.75, 0.1791], ["Ga", 0.25, 0.5, 0.1791], ["Ga", 0.5, 0.25, 0.1791], ["Ga", 0.75, 0.0, 0.1791], ["Ga", 0.5, 0.75, 0.1791], ["Ga", 0.75, 0.5, 0.1791], ["As", 0.125, 0.125, 0.1343], ["As", 0.375, 0.375, 0.1343], ["As", 0.125, 0.625, 0.1343], ["As", 0.375, 0.875, 0.1343], ["As", 0.625, 0.125, 0.1343], ["As", 0.875, 0.375, 0.1343], ["As", 0.625, 0.625, 0.1343], ["As", 0.875, 0.875, 0.1343], ["Ga", 0.9962, 0.0067, 0.0869], ["Ga", 0.2427, 0.2558, 0.0886], ["Ga", 0.992, 0.5112, 0.0902], ["Ga", 0.247, 0.7501, 0.0898], ["Ga", 0.5039, 0.9998, 0.0902], ["Ga", 0.7471, 0.2535, 0.0837], ["Ga", 0.506, 0.496, 0.0878], ["Ga", 0.7502, 0.7474, 0.0886], ["As", 0.1197, 0.3962, 0.0436], ["As", 0.3788, 0.1292, 0.0489], ["As", 0.1208, 0.874, 0.0442], ["As", 0.38, 0.6284, 0.0472], ["As", 0.6205, 0.3786, 0.0343], ["As", 0.879, 0.1351, 0.0346], ["As", 0.626, 0.8766, 0.0424], ["As", 0.8563, 0.6121, 0.0441], ["Ga", 0.9837, 0.3059, 0.9924], ["Ga", 0.2759, 0.9863, 0.007], ["Ga", 0.9724, 0.755, 0.0061], ["Ga", 0.2648, 0.5095, 0.999], ["Ga", 0.463, 0.2644, 0.9956], ["Ga", 0.7532, 0.9884, 0.9936], ["Ga", 0.4853, 0.763, 0.9998], ["Ga", 0.7359, 0.4798, 0.9736], ["N", 0.7947, 0.8338, 0.639], ["O", 0.7687, 0.7484, 0.5017], ["O", 0.3537, 0.8591, 0.981], ["O", 0.001, 0.6895, 0.9536], ["Hf", 0.0241, 0.1222, 0.7107], ["Hf", 0.2669, 0.9604, 0.7621], ["Hf", 0.0707, 0.7969, 0.8513], ["N", 0.1263, 0.9753, 0.7232], ["La", 0.548, 0.7903, 0.7379], ["La", 0.6002, 0.4578, 0.6557], ["Hf", 0.8368, 0.1848, 0.6264], ["O", 0.7373, 0.3345, 0.6254], ["Hf", 0.524, 0.7662, 0.622], ["Hf", 0.9507, 0.9003, 0.615], ["Hf", 0.8533, 0.7192, 0.6812], ["N", 0.7736, 0.8125, 0.7279], ["O", 0.3299, 0.9688, 0.6632], ["La", 0.925, 0.4564, 0.6228], ["N", 0.4432, 0.1979, 0.9421], ["O", 0.1967, 0.1546, 0.5979], ["Hf", 0.4906, 0.0616, 0.6713], ["O", 0.685, 0.1022, 0.6496], ["O", 0.9583, 0.2744, 0.5888], ["Hf", 0.3272, 0.6084, 0.7077], ["Hf", 0.1069, 0.4068, 0.731], ["La", 0.0543, 0.2028, 0.8331], ["O", 0.1223, 0.632, 0.8544], ["O", 0.4049, 0.8574, 0.4606], ["O", 0.8739, 0.878, 0.9759], ["O", 0.4485, 0.2359, 0.6752], ["La", 0.7742, 0.9539, 0.5249], ["O", 0.3406, 0.3782, 0.9747], ["O", 0.0078, 0.2382, 0.7603], ["Hf", 0.2972, 0.0111, 0.6005], ["O", 0.6736, 0.0436, 0.9477], ["O", 0.9412, 0.01, 0.4956], ["La", 0.0548, 0.5006, 0.9119], ["O", 0.6544, 0.6312, 0.8064], ["O", 0.9244, 0.0313, 0.8207], ["O", 0.1809, 0.2381, 0.7037], ["La", 0.199, 0.6807, 0.5831], ["Hf", 0.5311, 0.0763, 0.909], ["O", 0.7161, 0.9242, 0.8129], ["O", 0.3456, 0.4334, 0.6955], ["La", 0.8687, 0.567, 0.8129], ["Hf", 0.3228, 0.7565, 0.926], ["O", 0.0938, 0.4405, 0.6701], ["Hf", 0.2922, 0.9999, 0.8594], ["O", 0.5464, 0.0013, 0.5025], ["O", 0.0924, 0.2957, 0.9483], ["O", 0.8781, 0.0484, 0.5818], ["O", 0.4772, 0.2769, 0.7753], ["O", 0.2481, 0.32, 0.5038], ["Hf", 0.5759, 0.476, 0.789], ["O", 0.2459, 0.3477, 0.7794], ["O", 0.6072, 0.0187, 0.7248], ["O", 0.0061, 0.6112, 0.5855], ["O", 0.1933, 0.865, 0.9002], ["O", 0.6355, 0.4291, 0.7293], ["La", 0.2849, 0.567, 0.8148], ["La", 0.2551, 0.3326, 0.6317], ["Hf", 0.7504, 0.9691, 0.6851], ["O", 0.9139, 0.2552, 0.6795], ["La", 0.0398, 0.0144, 0.9394], ["O", 0.4633, 0.0739, 0.6067], ["O", 0.4616, 0.5726, 0.5275], ["O", 0.3078, 0.8042, 0.729], ["O", 0.3829, 0.0824, 0.7348], ["O", 0.4321, 0.9218, 0.8967], ["O", 0.5823, 0.6092, 0.6023], ["O", 0.7291, 0.3923, 0.8099], ["O", 0.5764, 0.8011, 0.5552], ["Hf", 0.6239, 0.6344, 0.5385], ["O", 0.9482, 0.4663, 0.7519], ["O", 0.9276, 0.0379, 0.6597], ["Hf", 0.3545, 0.2626, 0.7287], ["O", 0.3749, 0.8206, 0.5934], ["O", 0.5727, 0.888, 0.6643], ["N", 0.46, 0.4401, 0.8385], ["O", 0.2011, 0.8757, 0.8176], ["O", 0.431, 0.3303, 0.5783], ["Hf", 0.2568, 0.2385, 0.9301], ["O", 0.1753, 0.1066, 0.8884], ["La", 0.8071, 0.3201, 0.74], ["O", 0.2461, 0.4822, 0.5805], ["La", 0.7757, 0.3068, 0.8874], ["O", 0.4862, 0.6674, 0.6769], ["O", 0.8568, 0.0508, 0.7354], ["O", 0.3144, 0.0001, 0.5381], ["La", 0.4514, 0.4821, 0.913], ["N", 0.4257, 0.1318, 0.8558], ["O", 0.9519, 0.3854, 0.8586], ["Hf", 0.9094, 0.6563, 0.5354], ["O", 0.7908, 0.5591, 0.6677], ["O", 0.1176, 0.1404, 0.4687], ["O", 0.2423, 0.6867, 0.6595], ["O", 0.8943, 0.6338, 0.8799], ["O", 0.9496, 0.8817, 0.8894], ["O", 0.4545, 0.9014, 0.799], ["Hf", 0.1873, 0.8519, 0.6779], ["O", 0.9554, 0.7775, 0.8025], ["Hf", 0.3574, 0.2895, 0.8307], ["La", 0.5572, 0.0837, 0.7941], ["O", 0.9918, 0.5652, 0.4925], ["O", 0.2084, 0.0858, 0.9687], ["O", 0.4855, 0.6934, 0.9469], ["O", 0.2384, 0.0993, 0.8064], ["La", 0.5395, 0.1933, 0.5371], ["O", 0.4415, 0.6016, 0.762], ["O", 0.7201, 0.8478, 0.8936], ["O", 0.1416, 0.9043, 0.6153], ["O", 0.1893, 0.5629, 0.7465], ["O", 0.3841, 0.6771, 0.8725], ["Hf", 0.8575, 0.9092, 0.7763], ["O", 0.8768, 0.3958, 0.9596], ["O", 0.7783, 0.5578, 0.555], ["O", 0.2499, 0.5989, 0.9478], ["O", 0.6273, 0.5951, 0.4711], ["N", 0.2525, 0.3532, 0.8794], ["O", 0.6454, 0.4186, 0.9275], ["Hf", 0.3595, 0.4297, 0.5351], ["O", 0.7401, 0.6346, 0.9566], ["O", 0.7269, 0.1969, 0.5051], ["O", 0.6706, 0.1189, 0.8653], ["O", 0.0143, 0.7862, 0.6691], ["O", 0.4896, 0.358, 0.4917], ["O", 0.9023, 0.1287, 0.898], ["Hf", 0.8075, 0.9965, 0.8688], ["La", 0.5625, 0.7797, 0.8535], ["Hf", 0.8407, 0.7414, 0.9256], ["O", 0.9322, 0.8259, 0.5578], ["La", 0.0532, 0.1527, 0.542], ["Hf", 0.4096, 0.8598, 0.5265], ["N", 0.2675, 0.7436, 0.515]]}, "definitions": "The barrier for holes is the channel's valence edge less the insulator's, and that for electrons is the insulator's conduction edge less the channel's. By our own rule, the glass's valence edge passes over one filled level for every 20 anions, which in oxides usually puts it 0.2 to 0.7 eV under the highest, and with nitrogen can put it further. Its conduction edge passes over up to as many empty levels that are spread over fewer than ten atoms.", "run_times": ["r²SCAN and HSE06 on the channel's crystal in our DFT code (8 atoms): 46 s on 16 vCPUs (Intel Xeon).", "melt, quench and vibrations of the glass with PET-MAD, 6 runs (95 atoms): 2,082 to 2,188 s each on 4 vCPUs (AMD EPYC).", "r²SCAN relaxation of the glass in our DFT code, 6 runs (95 atoms): 188 to 1,425 s each on 16 vCPUs (AMD EPYC, Intel Xeon).", "levels of the glass in our DFT code, once with HSE06 and twice with dielectric-dependent PBE0, 6 runs (95 atoms): 432 to 1,003 s each on 16 vCPUs (AMD EPYC, Intel Xeon).", "melt and quench of the insulator on the channel with PET-MAD, 10 runs (222 atoms): 527 to 1,521 s each on 16 vCPUs (AMD EPYC, Intel Xeon).", "r²SCAN relaxation of the stack in our DFT code, 10 runs (222 atoms): 292 to 665 s each on 16 vCPUs (AMD EPYC, Intel Xeon)."]}